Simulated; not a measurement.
{"material": "Zr₃Ga₂ on N-terminated diamond(001)", "family": "contacts to diamond", "design": {"semiconductor": "diamond", "face": "(001)", "contact": "Zr3Ga2", "termination": "N"}, "name": "Zr₃Ga₂ on N-terminated diamond(001)", "semiconductor": "diamond", "semiconductor_face": "(001)", "contact": "Zr3Ga2", "contact_structure": "relaxed from COD 1522710", "contact_space_group": "P4/mbm", "spin": "none, so any magnetic order is left out", "terminating_element": "N", "segregated_element": null, "method": "Periodic cells of alternating semiconductor and contact, each with two interfaces and its own orientation of the contact, which takes the strain. The learned potential PET-MAD chose each cell's endings and arrangement. Our DFT code then relaxed all but the semiconductor's middle in r²SCAN (PAW, 480 eV). A barrier joins r²SCAN's Fermi level to the bulk's HSE06 band edges through the electrostatic potential in that middle, with spin–orbit coupling in the valence edge. It and the interface energy are means of the cell's two interfaces. The interface energy is against the bulk semiconductor and the strained contact, whose strain energy is the learned potential's, at the chemical potentials given, which are in the middle of any range that is left free, and against the pure element for any added atoms. That with no reservoir has each cell at the potentials that favour it least, of those that the two crystals allow. A relaxation has settled once its forces are under 0.12 eV/Å and the next step promises under 0.03 eV, or once they are under 0.35 eV/Å and two steps have gained under 0.03 eV.", "check_against_measurements": {"summary": "This method failed its comparison with measurements on such contacts. Against published hole barriers of 38 contacts on bare or terminated diamond, it was 0.62 eV off (root mean square), and 0.31 eV too high on average. The difference between two contacts or terminations was 0.66 eV off, which ties with the 0.67 eV of predicting none. Compounds and interface energies are unchecked. That comparison came before terminated faces were made to keep their order, and a rerun of most of those cases was no better. The calculated gap is 5.30 eV, against a measured 5.47 (as quoted by Baumann and Nemanich, Journal of Applied Physics 83, 2072, 1998). So these values are this method's, and aren't known to be a real contact's.", "properties": {}}, "notes": ["with one cell, the barrier is that of the arrangement found, and another search could give a different one", "every interface is clean and at 0 K; the search lets the outer 3 to 4 Å of each crystal mix, which for a reactive metal can take up most or all of the contact, as that may be only 11 Å thick", "the search is short and can miss the lowest arrangement, and the barriers have no image lowering or band bending", "the k-mesh is shifted to leave out the zone's centre, so states at a band's very edge aren't sampled; a negative barrier means that the Fermi level lies in the band, and its size is rough", "VASP supplied the band edges' small steps from the k-mesh to the true extrema, and the spin–orbit shift", "each face has one terminating atom for each of its outer atoms, and the search favoured arrangements that keep that layer on it under the contact"], "electron_barrier_eV": 3.71, "hole_barrier_eV": 1.58, "hse06_band_gap_eV": 5.3, "interface_energy_J_per_m2": 1.45, "interface_energy_with_no_reservoir_J_per_m2": 1.77, "values_are": "means over the cells", "cells_without_a_result": 0, "barrier_standard_error_eV": 0.17, "barrier_standard_error_is": "from the 0.17 eV by which such a contact's cells usually scatter", "chemical_potentials_against_the_elements_eV": {"C": 0.0, "Zr": -0.52, "Ga": -0.78}, "cells": [{"contact_face": "(001)", "contact_strains_percent": [-2.9, -2.9], "area_angstrom2": 50.7, "formula": "C152Ga12N16Zr22", "electron_barrier_eV": 3.71, "hole_barrier_eV": 1.58, "interface_energy_J_per_m2": 1.45, "k_mesh": [4, 4, 1], "largest_force_eV_per_angstrom": 0.29, "relaxation_settled": true, "thickest_mixed_layer_angstrom": 0.0, "contact_atoms": 34, "contact_atoms_over_3.6_angstrom_from_the_semiconductors": 26, "structure_from_the_learned_potential": {"lattice_angstrom": [[5.035, 5.035, 0.0], [-5.035, 5.035, 0.0], [-2.552, -0.4, 32.537]], "species": ["Zr", "Zr", "Ga", "Ga", "Ga", "Ga", "Zr", "Zr", "Zr", "Zr", "N", "N", "N", "N", "N", "N", "N", "N", "C", "C", "C", "C", "C", "C", "C", "C", "C", "C", "C", "C", "C", "C", "C", "C", "C", "C", "C", "C", "C", "C", "C", "C", "C", "C", "C", "C", "C", "C", "C", "C", "C", "C", "C", "C", "C", "C", "C", "C", "C", "C", "C", "C", "C", "C", "C", "C", "C", "C", "C", "C", "C", "C", "C", "C", "C", "C", "C", "C", "C", "C", "C", "C", "C", "C", "C", "C", "C", "C", "C", "C", "C", "C", "C", "C", "C", "C", "C", "C", "C", "C", "C", "C", "C", "C", "C", "C", "C", "C", "C", "C", "C", "C", "C", "C", "C", "C", "C", "C", "C", "C", "C", "C", "C", "C", "C", "C", "C", "C", "C", "C", "C", "C", "C", "C", "C", "C", "C", "C", "C", "C", "C", "C", "C", "C", "C", "C", "C", "C", "C", "C", "C", "C", "C", "C", "C", "C", "C", "C", "C", "C", "C", "C", "C", "C", "C", "C", "C", "C", "C", "C", "N", "N", "N", "N", "N", "N", "N", "N", "Zr", "Zr", "Zr", "Zr", "Ga", "Ga", "Ga", "Ga", "Zr", "Zr", "Zr", "Zr", "Zr", "Zr", "Ga", "Ga", "Ga", "Ga", "Zr", "Zr", "Zr", "Zr", "Zr", "Zr"], "cartesian_positions_angstrom": [[-0.189, 0.227, -12.642], [-0.186, 5.22, -12.521], [-2.749, 3.95, -12.534], [-1.465, 7.791, -12.357], [1.103, 2.755, -12.355], [2.334, 6.567, -12.352], [-2.589, 5.842, -10.49], [2.475, 4.736, -10.282], [0.274, 7.615, -10.248], [-0.554, 2.705, -10.048], [-1.29, 4.513, -9.457], [1.27, 6.246, -8.862], [1.204, 1.292, -8.845], [-3.74, 3.782, -8.84], [-1.254, 6.592, -8.849], [1.155, 3.723, -8.838], [3.776, 3.812, -8.805], [3.747, 6.161, -8.775], [-1.227, 5.253, -8.221], [-3.802, 5.041, -8.024], [1.227, 5.011, -8.01], [1.297, 7.558, -7.999], [-1.258, 2.328, -7.983], [1.257, 2.51, -7.987], [3.794, 4.99, -7.972], [-1.283, 7.669, -7.964], [-2.508, 5.065, -7.196], [-0.022, 5.058, -7.172], [-2.494, 2.497, -7.123], [2.501, 5.006, -7.091], [-0.006, 2.477, -7.101], [2.5, 2.559, -7.09], [0.016, 7.589, -7.084], [0.009, 10.057, -7.086], [-2.489, 3.788, -6.279], [-0.032, 3.774, -6.268], [-2.509, 6.309, -6.261], [-0.011, 6.305, -6.248], [2.506, 6.271, -6.219], [2.495, 3.78, -6.192], [0.02, 8.819, -6.197], [0.017, 1.241, -6.2], [-1.262, 3.776, -5.361], [-1.265, 6.285, -5.354], [1.247, 6.291, -5.341], [1.232, 3.783, -5.339], [-3.753, 3.783, -5.342], [3.774, 6.283, -5.331], [-3.755, 6.289, -5.335], [3.778, 3.771, -5.318], [-1.259, 5.032, -4.458], [-1.262, 2.514, -4.456], [1.264, 7.553, -4.451], [1.259, 2.517, -4.449], [-1.26, 7.54, -4.447], [1.252, 5.035, -4.445], [-3.767, 5.037, -4.448], [3.774, 5.028, -4.437], [0.0, 0.0, -3.561], [0.0, 2.518, -3.561], [-2.518, 2.518, -3.561], [-2.518, 5.036, -3.561], [2.518, 2.518, -3.561], [2.518, 5.036, -3.561], [0.0, 5.036, -3.561], [0.0, 7.553, -3.561], [0.0, 1.259, -2.67], [0.0, 3.777, -2.67], [-2.518, 3.777, -2.67], [-2.518, 6.294, -2.67], [2.518, 3.777, -2.67], [2.518, 6.294, -2.67], [0.0, 6.294, -2.67], [0.0, 8.812, -2.67], [-3.777, 3.777, -1.78], [1.259, 1.259, -1.78], [-1.259, 1.259, -1.78], [-1.259, 3.777, -1.78], [-1.259, 6.294, -1.78], [3.777, 3.777, -1.78], [1.259, 3.777, -1.78], [1.259, 6.294, -1.78], [-3.777, 5.036, -0.89], [1.259, 2.518, -0.89], [-1.259, 2.518, -0.89], [-1.259, 5.036, -0.89], [-1.259, 7.553, -0.89], [3.777, 5.036, -0.89], [1.259, 5.036, -0.89], [1.259, 7.553, -0.89], [-2.518, 2.518, 0.0], [-2.518, 5.036, 0.0], [0.0, 0.0, 0.0], [0.0, 2.518, 0.0], [0.0, 5.036, 0.0], [0.0, 7.553, 0.0], [2.518, 2.518, 0.0], [2.518, 5.036, 0.0], [-2.518, 3.777, 0.89], [-2.518, 6.294, 0.89], [0.0, 1.259, 0.89], [0.0, 3.777, 0.89], [0.0, 6.294, 0.89], [0.0, 8.812, 0.89], [2.518, 3.777, 0.89], [2.518, 6.294, 0.89], [-1.259, 1.259, 1.78], [-1.259, 3.777, 1.78], [-3.777, 3.777, 1.78], [1.259, 1.259, 1.78], [1.259, 3.777, 1.78], [1.259, 6.294, 1.78], [-1.259, 6.294, 1.78], [3.777, 3.777, 1.78], [-1.259, 2.518, 2.67], [-1.259, 5.036, 2.67], [-3.777, 5.036, 2.67], [1.259, 2.518, 2.67], [1.259, 5.036, 2.67], [1.259, 7.553, 2.67], [-1.259, 7.553, 2.67], [3.777, 5.036, 2.67], [0.0, 0.0, 3.561], [0.0, 2.518, 3.561], [-2.518, 2.518, 3.561], [-2.518, 5.036, 3.561], [2.518, 2.518, 3.561], [2.518, 5.036, 3.561], [0.0, 5.036, 3.561], [0.0, 7.553, 3.561], [2.518, 3.772, 4.439], [-0.002, 8.811, 4.447], [-2.523, 6.287, 4.447], [0.005, 6.294, 4.446], [2.516, 6.305, 4.448], [-0.006, 3.773, 4.451], [-0.006, 1.264, 4.45], [-2.519, 3.776, 4.454], [-1.263, 8.812, 5.323], [-3.782, 6.283, 5.336], [1.264, 3.773, 5.322], [1.268, 6.311, 5.33], [-3.777, 3.776, 5.339], [-1.269, 1.279, 5.342], [-1.263, 6.269, 5.331], [-1.267, 3.778, 5.35], [1.272, 5.051, 6.19], [3.772, 5.056, 6.208], [-1.257, 7.529, 6.191], [1.27, 2.506, 6.216], [1.255, 7.566, 6.242], [-3.788, 5.022, 6.235], [-1.26, 5.004, 6.257], [-1.27, 2.546, 6.272], [-0.028, 7.541, 7.074], [2.524, 5.052, 7.084], [5.012, 5.046, 7.087], [-2.491, 7.547, 7.077], [0.038, 5.032, 7.093], [0.016, 2.552, 7.129], [-2.546, 5.017, 7.166], [2.488, 7.571, 7.191], [-0.104, 8.783, 7.957], [2.56, 3.8, 7.966], [0.006, 6.298, 7.972], [0.195, 3.789, 7.978], [-0.008, 1.299, 7.989], [-2.493, 6.268, 7.996], [2.522, 6.277, 8.015], [-2.732, 3.816, 8.216], [1.391, 3.742, 8.77], [3.749, 3.771, 8.791], [-1.204, 6.2, 8.825], [-1.264, 1.296, 8.838], [1.227, 6.251, 8.828], [0.969, 8.825, 8.844], [-3.73, 6.295, 8.849], [-2.004, 3.771, 9.466], [-0.182, 4.496, 10.038], [-0.072, 0.268, 10.244], [-2.242, 7.507, 10.256], [1.718, 7.487, 10.479], [0.986, 2.341, 12.332], [-0.233, 6.143, 12.342], [-0.233, 8.611, 12.347], [-1.434, 2.291, 12.532], [-2.705, 4.861, 12.512], [2.292, 4.855, 12.648], [-1.976, 7.357, 14.304], [1.502, 7.4, 14.323], [-0.16, 0.562, 14.358], [-0.226, 4.11, 14.35], [-0.236, 8.611, 16.279], [1.025, 2.354, 16.251], [-0.217, 6.13, 16.271], [-1.455, 2.334, 16.248], [-2.738, 4.853, 16.27], [2.299, 4.856, 16.271], [-1.996, 7.318, 18.174], [1.551, 7.382, 18.17], [-0.19, 0.612, 18.205], [-0.23, 4.095, 18.222]]}, "structure_relaxed_in_r2scan": {"lattice_angstrom": [[5.035, 5.035, 0.0], [-5.035, 5.035, 0.0], [-2.589, -0.404, 32.397]], "species": ["Zr", "Zr", "Ga", "Ga", "Ga", "Ga", "Zr", "Zr", "Zr", "Zr", "N", "N", "N", "N", "N", "N", "N", "N", "C", "C", "C", "C", "C", "C", "C", "C", "C", "C", "C", "C", "C", "C", "C", "C", "C", "C", "C", "C", "C", "C", "C", "C", "C", "C", "C", "C", "C", "C", "C", "C", "C", "C", "C", "C", "C", "C", "C", "C", "C", "C", "C", "C", "C", "C", "C", "C", "C", "C", "C", "C", "C", "C", "C", "C", "C", "C", "C", "C", "C", "C", "C", "C", "C", "C", "C", "C", "C", "C", "C", "C", "C", "C", "C", "C", "C", "C", "C", "C", "C", "C", "C", "C", "C", "C", "C", "C", "C", "C", "C", "C", "C", "C", "C", "C", "C", "C", "C", "C", "C", "C", "C", "C", "C", "C", "C", "C", "C", "C", "C", "C", "C", "C", "C", "C", "C", "C", "C", "C", "C", "C", "C", "C", "C", "C", "C", "C", "C", "C", "C", "C", "C", "C", "C", "C", "C", "C", "C", "C", "C", "C", "C", "C", "C", "C", "C", "C", "C", "C", "C", "C", "N", "N", "N", "N", "N", "N", "N", "N", "Zr", "Zr", "Zr", "Zr", "Ga", "Ga", "Ga", "Ga", "Zr", "Zr", "Zr", "Zr", "Zr", "Zr", "Ga", "Ga", "Ga", "Ga", "Zr", "Zr", "Zr", "Zr", "Zr", "Zr"], "cartesian_positions_angstrom": [[-0.147, 0.233, -12.64], [-0.153, 5.253, -12.622], [-2.715, 3.954, -12.41], [-1.438, 7.816, -12.32], [1.131, 2.802, -12.301], [2.348, 6.57, -12.328], [-2.536, 5.916, -10.487], [2.474, 4.694, -10.296], [0.354, 7.619, -10.21], [-0.681, 2.782, -10.083], [-1.299, 4.565, -9.461], [1.269, 6.248, -8.862], [1.225, 1.272, -8.849], [-3.732, 3.762, -8.817], [-1.229, 6.588, -8.845], [1.158, 3.722, -8.855], [3.772, 3.818, -8.816], [3.76, 6.168, -8.804], [-1.24, 5.258, -8.202], [-3.787, 5.036, -8.018], [1.217, 5.019, -8.007], [1.285, 7.549, -7.963], [-1.255, 2.342, -8.002], [1.257, 2.5, -7.988], [3.806, 5.004, -7.989], [-1.276, 7.67, -7.967], [-2.498, 5.066, -7.185], [-0.03, 5.051, -7.17], [-2.488, 2.498, -7.129], [2.506, 5.02, -7.101], [-0.011, 2.472, -7.112], [2.509, 2.546, -7.088], [0.004, 7.575, -7.083], [0.015, 10.062, -7.091], [-2.49, 3.785, -6.273], [-0.037, 3.772, -6.264], [-2.509, 6.299, -6.241], [-0.018, 6.295, -6.239], [2.512, 6.286, -6.22], [2.499, 3.784, -6.208], [0.013, 8.817, -6.207], [0.012, 1.244, -6.207], [-1.266, 3.781, -5.351], [-1.26, 6.295, -5.337], [1.248, 6.285, -5.342], [1.236, 3.779, -5.344], [-3.76, 3.787, -5.346], [3.778, 6.289, -5.327], [-3.768, 6.29, -5.334], [3.775, 3.782, -5.324], [-1.26, 5.036, -4.454], [-1.26, 2.52, -4.453], [1.264, 7.552, -4.46], [1.255, 2.516, -4.451], [-1.26, 7.556, -4.448], [1.25, 5.033, -4.451], [-3.766, 5.037, -4.449], [3.777, 5.036, -4.441], [0.0, 0.0, -3.561], [0.0, 2.518, -3.561], [-2.518, 2.518, -3.561], [-2.518, 5.036, -3.561], [2.518, 2.518, -3.561], [2.518, 5.036, -3.561], [0.0, 5.036, -3.561], [0.0, 7.553, -3.561], [0.0, 1.259, -2.67], [0.0, 3.777, -2.67], [-2.518, 3.777, -2.67], [-2.518, 6.294, -2.67], [2.518, 3.777, -2.67], [2.518, 6.294, -2.67], [0.0, 6.294, -2.67], [0.0, 8.812, -2.67], [-3.777, 3.777, -1.78], [1.259, 1.259, -1.78], [-1.259, 1.259, -1.78], [-1.259, 3.777, -1.78], [-1.259, 6.294, -1.78], [3.777, 3.777, -1.78], [1.259, 3.777, -1.78], [1.259, 6.294, -1.78], [-3.777, 5.036, -0.89], [1.259, 2.518, -0.89], [-1.259, 2.518, -0.89], [-1.259, 5.036, -0.89], [-1.259, 7.553, -0.89], [3.777, 5.036, -0.89], [1.259, 5.036, -0.89], [1.259, 7.553, -0.89], [-2.518, 2.518, 0.0], [-2.518, 5.036, 0.0], [0.0, 0.0, 0.0], [0.0, 2.518, 0.0], [0.0, 5.036, 0.0], [0.0, 7.553, 0.0], [2.518, 2.518, 0.0], [2.518, 5.036, 0.0], [-2.518, 3.777, 0.89], [-2.518, 6.294, 0.89], [0.0, 1.259, 0.89], [0.0, 3.777, 0.89], [0.0, 6.294, 0.89], [0.0, 8.812, 0.89], [2.518, 3.777, 0.89], [2.518, 6.294, 0.89], [-1.259, 1.259, 1.78], [-1.259, 3.777, 1.78], [-3.777, 3.777, 1.78], [1.259, 1.259, 1.78], [1.259, 3.777, 1.78], [1.259, 6.294, 1.78], [-1.259, 6.294, 1.78], [3.777, 3.777, 1.78], [-1.259, 2.518, 2.67], [-1.259, 5.036, 2.67], [-3.777, 5.036, 2.67], [1.259, 2.518, 2.67], [1.259, 5.036, 2.67], [1.259, 7.553, 2.67], [-1.259, 7.553, 2.67], [3.777, 5.036, 2.67], [0.0, 0.0, 3.561], [0.0, 2.518, 3.561], [-2.518, 2.518, 3.561], [-2.518, 5.036, 3.561], [2.518, 2.518, 3.561], [2.518, 5.036, 3.561], [0.0, 5.036, 3.561], [0.0, 7.553, 3.561], [2.516, 3.777, 4.444], [0.001, 8.812, 4.451], [-2.522, 6.284, 4.453], [-0.002, 6.291, 4.456], [2.518, 6.304, 4.45], [-0.003, 3.775, 4.455], [-0.004, 1.264, 4.455], [-2.515, 3.776, 4.457], [-1.263, 8.812, 5.325], [-3.777, 6.288, 5.342], [1.262, 3.777, 5.332], [1.264, 6.303, 5.336], [-3.773, 3.771, 5.342], [-1.268, 1.278, 5.347], [-1.267, 6.276, 5.346], [-1.262, 3.771, 5.36], [1.273, 5.048, 6.211], [3.771, 5.052, 6.205], [-1.264, 7.538, 6.208], [1.271, 2.513, 6.224], [1.25, 7.559, 6.246], [-3.783, 5.02, 6.235], [-1.264, 5.004, 6.266], [-1.264, 2.543, 6.278], [-0.03, 7.542, 7.093], [2.528, 5.052, 7.093], [5.011, 5.039, 7.087], [-2.498, 7.547, 7.102], [0.038, 5.026, 7.111], [0.025, 2.55, 7.132], [-2.543, 5.006, 7.175], [2.486, 7.572, 7.186], [-0.115, 8.792, 7.972], [2.547, 3.807, 7.995], [0.02, 6.292, 7.994], [0.178, 3.785, 8.005], [0.007, 1.288, 7.968], [-2.5, 6.256, 8.009], [2.523, 6.284, 8.024], [-2.737, 3.794, 8.208], [1.385, 3.758, 8.811], [3.736, 3.771, 8.82], [-1.204, 6.194, 8.859], [-1.241, 1.309, 8.826], [1.249, 6.261, 8.854], [0.968, 8.84, 8.85], [-3.728, 6.299, 8.867], [-2.043, 3.735, 9.467], [-0.261, 4.358, 10.086], [-0.065, 0.352, 10.214], [-2.174, 7.511, 10.304], [1.64, 7.535, 10.491], [0.983, 2.349, 12.33], [-0.279, 6.165, 12.306], [-0.257, 8.631, 12.326], [-1.435, 2.317, 12.419], [-2.733, 4.88, 12.627], [2.294, 4.885, 12.643], [-2.021, 7.388, 14.251], [1.509, 7.372, 14.241], [-0.223, 0.564, 14.276], [-0.235, 4.143, 14.273], [-0.237, 8.622, 16.214], [0.993, 2.353, 16.2], [-0.245, 6.15, 16.204], [-1.479, 2.362, 16.184], [-2.767, 4.874, 16.199], [2.28, 4.863, 16.203], [-2.026, 7.371, 18.133], [1.552, 7.378, 18.121], [-0.252, 0.601, 18.164], [-0.236, 4.132, 18.147]]}}], "notes_on_the_results": {"notes": ["the search could add or remove atoms at the chemical potentials given, as if from a reservoir, and the interface energy includes what that gained; had the two crystals been their only source, with pure elements left over, the same cells would give 1.77 J/m², or less if those elements reacted in turn"]}, "run_times": ["structure search with the learned potential PET-MAD, 3 runs (194 to 239 atoms): 1,398 to 2,242 s each on 16 vCPUs (AMD EPYC, Intel Xeon).", "r²SCAN relaxation in our DFT code (202 atoms): 334 s on 16 vCPUs (Intel Xeon).", "r²SCAN single point in our DFT code (202 atoms): 347 s on 16 vCPUs (Intel Xeon)."]}